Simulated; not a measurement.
{"formula": "Cr4GaAl", "space_group": "P4/mmm", "property": "relaxed structure and formation energy", "method": {"name": "r²SCAN", "program": "dft", "known_error": "On magnetic metals in our tests, it missed measured formation enthalpies by 0.08 eV per atom and volumes by 2% on average. Its competing phases and elements may have used any of our builds. Put on one zero, their energies agreed within 0.13 meV per atom in nine of ten, but about one magnetic run in fifty ended in another state."}, "notes": ["A learned potential took the relaxation's first steps, and DFT finished it. No distortion of lower symmetry was looked for, except any that an order of spins or orbitals brings, so the crystal may be unstable against one.", "In our tests the cohesive energies of 22 transition metals missed by 0.4 eV per atom on average, and a compound carries its elements' errors in proportion.", "The states at the Fermi level are averaged over about 0.1 eV.", "A label such as Cr1 counts that element's sites, in the structure's order.", "Our list of phases has no other structure of this formula, so none was compared.", "r²SCAN puts the magnetic metals Cr, Fe and Co too low in energy beside many of their compounds, so one that has been made can seem unstable, most of all where that element is among its competing phases. In our tests, the formation energies of CoSb, Co₂P, Zr₂Co, HfCo₂, FeGe, FeSi and Cr₃Si lay about 0.1 to 0.2 eV per atom above measured ones, but those of Pt's alloys with Cr or Fe (CrPt₃, FePt, FePt₃ and Fe₃Pt) lay about as far below.", "r²SCAN can give a metal moments that are too large, or that the real one lacks, and can choose the wrong order."], "structure": {"cell": {"a": 3.02, "c": 8.821}, "sites": [["Cr", "2g", 0, 0, 0.3258], ["Cr", "2h", 0.5, 0.5, 0.1733], ["Ga", "1a", 0, 0, 0], ["Al", "1d", 0.5, 0.5, 0.5]], "relaxed_in": "r²SCAN", "before_relaxation": {"source": "a calculated one from the Open Quantum Materials Database", "space_group": "P4/mmm", "cell": {"a": 2.955, "c": 8.584}, "sites": [["Cr", "2g", 0, 0, 0.3143], ["Cr", "2h", 0.5, 0.5, 0.1834], ["Ga", "1a", 0, 0, 0], ["Al", "1d", 0.5, 0.5, 0.5]]}}, "values": {"formation_energy_eV_per_atom": -0.114, "energy_above_hull_meV_per_atom": 17, "cohesive_energy_eV_per_atom": 3.51, "band_gap_eV": 0.0, "states_at_fermi_level_per_eV_per_atom": 0.17, "unenhanced_sommerfeld_coefficient_mJ_per_K2_per_mol_of_atoms": 0.4, "density_g_per_cm3": 6.29, "volume_Å3_per_atom": 13.41, "magnetic_order": "ferrimagnetic", "kind_of_order_is_decided_in_this_method": true, "net_moment_μB_per_formula_unit": 0.08, "dimensions_of_bonding": 3, "is_polar": false, "nearest_neighbours_Å": {"Cr–Cr": 2.52, "Cr–Al": 2.63, "Cr–Ga": 2.63}, "neighbours": {"Cr1": "9 Cr (4 at 2.52, 4 at 3.02 and 1 at 3.07 Å), 4 Al at 2.63 Å and 1 Ga at 2.87 Å", "Cr2": "9 Cr (4 at 2.52, 4 at 3.02 and 1 at 3.06 Å), 4 Ga at 2.63 Å and 1 Al at 2.88 Å", "Ga": "10 Cr (8 at 2.63 and 2 at 2.87 Å) and 4 Ga at 3.02 Å", "Al": "10 Cr (8 at 2.63 and 2 at 2.88 Å) and 4 Al at 3.02 Å"}, "lowest_mixture_of_other_formulas": [{"formula": "Cr4Al", "space_group": "I4/m", "share_of_atoms": 0.556, "formation_energy_eV_per_atom": -0.113, "structure_is_from": "Alexandria"}, {"formula": "CrGa", "space_group": "P4/mmm", "share_of_atoms": 0.333, "formation_energy_eV_per_atom": -0.126, "structure_is_by_analogy": true}, {"formula": "CrAl", "space_group": "Pm-3m", "share_of_atoms": 0.111, "formation_energy_eV_per_atom": -0.232, "structure_is_by_analogy": true}], "energy_above_that_mixture_meV_per_atom": 17}, "notes_on_the_results": {"notes": ["The hull is built from a list of measured and predicted phases of these elements, in the same method. Most of those were relaxed by a learned potential and then loosely by DFT, which in a few left the potential's cell as it was. Where a further search of such a phase's structure and magnetic order ended lower and lowers the hull, that result counts.", "The formation energy is relative to antiferromagnetic bcc Cr, α-Ga and fcc Al.", "The relaxed crystal is itself among the listed phases, one from OQMD.", "It has no gap, as the valence and conduction bands overlap, by at least 0.44 eV."]}, "run_times": {"relaxation_and_ground_state": ["The learned potential PET-OMat, first guess at the structure, which DFT may not use (6 atoms): 9 s on 4 vCPUs (AMD EPYC).", "r²SCAN single point, 16 runs (spin-polarised): from 14 s (6 atoms, 128 k-points) to 3.5 min (6 atoms, 588 k-points, light settings) on 4 vCPUs (AMD EPYC), summing to 28 min.", "r²SCAN relaxation, 3 runs (6 atoms): from 11 s (486 k-points, 6 steps) to 22 s (384 k-points, spin-polarised, 4 steps) on 4 vCPUs (AMD EPYC), summing to 55 s.", "r²SCAN relaxation, 2 runs (spin-polarised): 13 s (6 atoms, 432 k-points, 7 steps) and 29 s (12 atoms, 324 k-points, 8 steps) on 16 vCPUs (AMD EPYC).", "r²SCAN single point, 21 runs: from 5 s (6 atoms, 800 k-points, light settings) to 26 s (12 atoms, 243 k-points, spin-polarised, light settings) on 4 vCPUs (AMD EPYC), summing to 5.0 min.", "r²SCAN single point, 12 runs (12 atoms, spin-polarised, light settings): from 9 s (294 k-points) to 18 s (400 k-points) on 16 vCPUs (AMD EPYC), summing to 2.9 min.", "r²SCAN relaxation (6 atoms, 432 k-points, spin-polarised, 3 steps): 62 s on 4 vCPUs (AMD EPYC).", "r²SCAN single point with band energies, 2 runs (6 atoms, 1,024 k-points, spin-polarised): 14 s (bands at 247 k-points) and 19 s (bands at 769 k-points) on 16 vCPUs (AMD EPYC).", "r²SCAN single point with band energies (6 atoms, 1,024 k-points, bands at 16 k-points, spin-polarised): 15 s on 4 vCPUs (AMD EPYC).", "Together these used 3.5 vCPU-hours."]}}